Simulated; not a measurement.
{"guest": "Cu", "face": "tetragonal MoSi₂(112)", "about": "Cu in place of Mo, from the face inwards. That bears on whether it gathers at the face of a growing film of MoSi2, or is buried in it. The face was cut from the crystal with a = 3.22, c = 7.87 Å, with Si outermost. Its outer atoms shift off their symmetric places, in patterns that lie within 0.02 eV a cell of one another.", "method": "Plane-wave PAW DFT in VASP 6.6.1, with its usual datasets at 450 eV. rev-vdW-DF2 made the structures, from the proposals of the learned potential PET-MAD. RPBE, BEEF-vdW and r²SCAN+rVV10 are single points on those, with all lengths scaled to each one's own lattice. The face is an ideal one, in a small cell with no other defect, and energies are electronic unless they say otherwise. The slab is Mo20Si48, 10.3 Å thick with its lowest 20 atoms held, in a cell of 0.83 nm² by 24 Å. Its k-mesh is 3×2 shifted for structures and 4×4 shifted for energies, which are extrapolated from a Gaussian smearing of 0.2 eV, and have a dipole correction. The slab's runs have no spin, and each state was tested for a magnet from one start in rev-vdW-DF2. As the clean slab relaxed, an atom moved by 0.34 Å from the ideal cut. Against rev-vdW-DF2's, lengths are +0.5% in RPBE, +0.0% in BEEF-vdW, -0.5% in r²SCAN+rVV10. The guest is counted from solid Cu, and the atom that it replaces from solid Mo, which needn't be in equilibrium with this compound.", "search": "One Mo atom was replaced in each of 3 of its planes. At each site, PET-MAD relaxed 32 starts up to 1.5 Å off the site, and DFT the lowest one or two that stayed within 2.4 Å of it and left the other atoms on theirs. Any structure in which whole planes of the film had slid was set aside, even if lower, since these values are for the unfaulted film. The guest may be lower between the atoms, on top of the face, or where a neighbour has filled the site, none of which is sought here, and nor is any barrier.", "known_errors": ["Our check against measurements, mostly quoted ones, had only lone atoms in pure metals, with no halogen and only two on a lattice site. It added the interstitials' zero-point energies. For the deepest H's energy against the enthalpy of solution in the bulk, in 14 cases (H), rev-vdW-DF2 was off by a mean 0.11 eV (24% of their mean size), and by 21% in the changes between them, which met our mark. The first figure is 42% in RPBE, 52% in BEEF-vdW and 23% in r²SCAN+rVV10. For the face's state against the deepest, beside the enthalpy of segregation, in 15 cases (C, S, Si and H), rev-vdW-DF2 was off by a mean 0.29 eV (23% of their mean size), and by 56% in the changes between them, which missed our mark. The first figure is 25% in RPBE, 25% in BEEF-vdW and 30% in r²SCAN+rVV10. Those on a lattice site were off by 0.70 eV (50%) and 0.75 eV (79%), against measurements that we had marked beforehand as weak.", "In random samples, the differences between a case's states and tops moved by a mean 0.01 eV (1% of their mean size) and at most 0.10 eV, in 174 cases, with two more k-points each way in rev-vdW-DF2. Lone atoms' formation energies then moved by a mean 0.01 eV (1% of their mean size) and at most 0.14 eV, in 171 cases. The Bader charges' grid wasn't tested.", "Our DFT code, a second code with its own datasets, differed on the energies between states and tops by a mean 0.02 eV (1% of their mean size) and at most 0.14 eV, in 122 cases, and in r²SCAN+rVV10 by a mean 0.02 eV (1% of their mean size) and at most 0.15 eV, in 122 cases. It didn't repeat the formation energies.", "On lattice sites, a larger slab moved those differences in rev-vdW-DF2 by a mean 0.11 eV (13% of their mean size) and at most 0.53 eV, in 18 cases, and the formation energies by a mean 0.09 eV (5% of their mean size) and at most 0.59 eV, in 20 cases.", "Between the atoms, a larger slab moved those differences in rev-vdW-DF2 by a mean 0.08 eV (4% of their mean size) and at most 0.37 eV, in 9 cases, and the formation energies by a mean 0.05 eV (4% of their mean size) and at most 0.20 eV, in 9 cases.", "With three times the starts, on the same potential, 1 of 119 states and 1 of 15 tops were new or over 0.05 eV lower."], "sites": [{"site_under_the_outermost_atoms_Å": 1.1, "the_guest_lies": "in the site", "formation_energy_eV": {"rev-vdW-DF2": 2.28, "RPBE": 2.34, "BEEF-vdW": 2.37, "r²SCAN+rVV10": 2.66, "range": "0.38 eV, 16% of their mean size", "signs": "agree"}, "energy_over_that_at_5.0_Å_eV": {"rev-vdW-DF2": -0.57, "RPBE": -0.49, "BEEF-vdW": -0.58, "r²SCAN+rVV10": -0.55, "range": "0.09 eV, 16% of their mean size", "signs": "agree"}, "in_rev-vdW-DF2": {"move_off_the_site_Å": 0.2, "height_over_the_clean_face's_outermost_atoms_Å": -1.34, "nearest_neighbours_Å": {"Si": [2.45, 2.54, 2.57, 2.59, 2.59, 2.67, 2.68, 2.72, 2.73]}, "bader_charge_e": -0.14, "largest_move_of_a_film_atom_Å": 0.31, "it_and_its_neighbours_Å": "Cu 0.00 0.00 -1.34; Si 0.00 -0.04 -3.79; Si 0.00 2.30 -2.43; Si -0.01 -2.30 -2.48; Si 2.32 1.12 -1.63; Si -2.32 1.11 -1.63; Si 0.00 2.17 0.21; Si 0.01 -2.26 0.10; Si 2.27 -1.15 -0.39; Si -2.27 -1.16 -0.38"}}, {"site_under_the_outermost_atoms_Å": 3.1, "the_guest_lies": "in the site", "formation_energy_eV": {"rev-vdW-DF2": 2.37, "RPBE": 2.35, "BEEF-vdW": 2.47, "r²SCAN+rVV10": 2.68, "range": "0.33 eV, 13% of their mean size", "signs": "agree"}, "energy_over_that_at_5.0_Å_eV": {"rev-vdW-DF2": -0.48, "RPBE": -0.49, "BEEF-vdW": -0.48, "r²SCAN+rVV10": -0.53, "range": "0.05 eV, 10% of their mean size", "signs": "agree"}, "in_rev-vdW-DF2": {"move_off_the_site_Å": 0.22, "height_over_the_clean_face's_outermost_atoms_Å": -3.29, "nearest_neighbours_Å": {"Si": [2.45, 2.52, 2.52, 2.57, 2.58, 2.59, 2.71, 2.72]}, "bader_charge_e": -0.13, "largest_move_of_a_film_atom_Å": 0.31, "it_and_its_neighbours_Å": "Cu 0.00 0.00 -3.29; Si -0.01 -0.01 -5.74; Si -0.01 -0.01 -0.78; Si -0.01 -2.27 -4.39; Si -0.01 2.33 -4.36; Si 2.27 1.14 -3.70; Si -2.29 1.14 -3.70; Si 2.32 -1.14 -2.46; Si -2.33 -1.14 -2.46"}}, {"site_under_the_outermost_atoms_Å": 5.0, "the_guest_lies": "in the site", "formation_energy_eV": {"rev-vdW-DF2": 2.85, "RPBE": 2.83, "BEEF-vdW": 2.96, "r²SCAN+rVV10": 3.21, "range": "0.38 eV, 13% of their mean size", "signs": "agree"}, "in_rev-vdW-DF2": {"move_off_the_site_Å": 0.03, "height_over_the_clean_face's_outermost_atoms_Å": -5.07, "nearest_neighbours_Å": {"Si": [2.57, 2.61, 2.62, 2.62, 2.63, 2.64, 2.64, 2.68, 2.69, 2.69]}, "bader_charge_e": -0.05, "largest_move_of_a_film_atom_Å": 0.1, "it_and_its_neighbours_Å": "Cu 0.00 0.00 -5.07; Si 0.00 0.01 -7.64; Si -0.01 0.00 -2.46; Si 2.29 1.13 -5.68; Si -2.29 1.13 -5.68; Si 0.00 -2.27 -6.41; Si 2.29 -1.09 -4.34; Si -2.29 -1.09 -4.34; Si 0.00 2.28 -3.67; Si 0.00 2.34 -6.40; Si 0.00 -2.31 -3.68"}}], "doubts": ["Some of these results are doubtful; see the notes after them."], "notes_on_the_results": {"doubts": ["The state at 1.1 Å isn't the lowest that was found. A structure with one of the film's atoms moved by over 1.5 Å lies 0.47 eV lower, in rev-vdW-DF2 on the structures' mesh, and such structures weren't sought for themselves."]}, "run_times": ["rev-vdW-DF2 single points on a crystal at several volumes in VASP, 3 runs (1 to 3 atoms): 353 to 444 s each on 16 vCPUs (AMD EPYC).", "RPBE single points on a crystal at several volumes in VASP, 3 runs (1 to 3 atoms): 24 to 72 s each on 16 vCPUs (AMD EPYC).", "BEEF-vdW single points on a crystal at several volumes in VASP, 3 runs (1 to 3 atoms): 333 to 454 s each on 16 vCPUs (AMD EPYC).", "r²SCAN+rVV10 single points on a crystal at several volumes in VASP, 3 runs (1 to 3 atoms): 81 to 568 s each on 16 vCPUs (AMD EPYC).", "a search with the learned potential PET-MAD, 4 runs (68 atoms): 55 to 81 s each on 16 vCPUs (AMD EPYC, Intel Xeon).", "rev-vdW-DF2 relaxation of a slab in VASP, with the learned potential PET-MAD choosing the steps, 7 runs (68 atoms): 554 to 1,096 s each on 16 vCPUs (AMD EPYC, Intel Xeon).", "rev-vdW-DF2 single point on a slab in VASP, with Bader's charges by critic2, 4 runs (68 atoms): 486 to 753 s each on 16 vCPUs (AMD EPYC).", "RPBE, BEEF-vdW and r²SCAN+rVV10 single points on a slab in VASP, 4 runs (68 atoms): 2,187 to 3,380 s each on 16 vCPUs (AMD EPYC, Intel Xeon).", "rev-vdW-DF2 test for spin in VASP, 4 runs (68 atoms): 745 to 1,643 s each on 16 vCPUs (AMD EPYC)."]}